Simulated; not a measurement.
{"formula": "SiP", "space_group": "Cmc2_1", "property": "an insulator's band gap by Slater's half-occupation idea, a semilocal stand-in for GW", "method": {"name": "the DFT-1/2 method, starting from the crystal as relaxed in r²SCAN+rVV10", "program": "VASP 6.6.1; Quantum ESPRESSO 7.5 for the free atoms' tabulated potentials", "run_in": "PBEsol-1/2", "in_general": "Ferreira, Marques and Teles's method (2008) adds to PBEsol the change in an atom's potential on losing half an electron, cut off to give the widest gap. It is self-consistent, without spin–orbit coupling. Against Tran and Blaha's measured gaps (2017), ours average 0.3 eV too wide for 32 semiconductors (at worst 1.0), and too narrow for five wide-gap oxides (0.5), seven wide-gap halides (1.0), and copper(I) oxide and halides (0.9). Quantum ESPRESSO's atomic code gives that change in the potential, and VASP the levels. Our own scripts trim the change, add it to the PAW data, choose the shells and radii, and find the band edges.", "caveats": ["Its base functional and its rule for d shells were kept here partly because the alternatives overshot measured gaps further, and this crystal may have been among those compared."]}, "caution": "Some of these results are doubtful; see the notes after them.", "structure": {"cell": {"a": 3.518, "b": 20.508, "c": 13.827}, "sites": [["Si", "4a", 0, 0.0599, 0], ["Si", "4a", 0, 0.1707, 0.0416], ["Si", "4a", 0, 0.2021, 0.6129], ["Si", "4a", 0, 0.205, 0.4438], ["Si", "4a", 0, 0.4326, 0.9288], ["Si", "4a", 0, 0.4356, 0.0981], ["P", "4a", 0, 0.0004, 0.6401], ["P", "4a", 0, 0.1138, 0.3521], ["P", "4a", 0, 0.2311, 0.9018], ["P", "4a", 0, 0.3106, 0.6423], ["P", "4a", 0, 0.3444, 0.1897], ["P", "4a", 0, 0.4589, 0.3993]], "relaxed_in": "r²SCAN+rVV10", "starting_structure": "a measured one from the Crystallography Open Database"}, "values": {"band_gap_in_PBEsol-1/2_in_eV": 1.8, "excess_of_the_least_direct_gap_over_the_band_gap_in_PBEsol-1/2_in_eV": 0.05}, "notes_on_the_results": {"notes": ["Band gap in PBEsol-1/2, by VASP, on the structure that r²SCAN+rVV10 gave: 1.80 eV, indirect, from a point near k = (0.05, 0, 0) to a point near k = (0.37, 0.92, 0). The least direct gap is 1.85 eV, at Γ. Here k is in the reciprocal axes of the conventional cell.", "In plain PBEsol, the valence top's projection on the atoms' orbitals is 60% P p and 25% Si p. Half an electron was taken from P 3p.", "The radius was scanned on a coarser k-mesh, where plain PBEsol gives a gap of 1.12 eV. With P 3p's potential cut off at 1.44, 1.69 and 1.98 Å, the gap is 1.64, 1.79 and 1.71 eV, so 1.73 Å was taken, at the peak of a curve through those.", "With the correction, Si 3p holds 23% of the top on that mesh, short of the quarter from which a shell is corrected. Correcting it too, with a quarter of an electron from each bonded shell, would give 1.58 eV there, in place of 1.80. That threshold is only a convention, and a like crystal may fall on its other side.", "With the correction, the projection is 67% P p and 23% Si p at the valence top, and 32% P p, 25% Si p, 15% P s, 14% P d and 14% Si s at the conduction bottom.", "Band gap in r²SCAN+rVV10 itself, by our DFT code in the ground state: 1.41 eV, indirect, from a point near k = (0.07, 0.11, 0) to a point near k = (0.36, 0.93, 0)."]}, "run_times": {"this_calculation": ["VASP, PBEsol-1/2 ground state and band-edge search, with the coarser runs that choose the correction (24 atoms, 20 k-points): 10 min on 16 vCPUs (AMD EPYC)."]}}